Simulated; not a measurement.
{"formula": "Y2RhPt", "space_group": "Fm-3m", "property": "Bader charges", "method": {"name": "r²SCAN, with Bader's analysis of the density", "program": "our DFT code", "known_error": "In our tests on over 100 crystals, our DFT code's and VASP's mean charges of an element differed by 0.01 e in the median, and by about 0.3 e at most, in perchlorates, where our DFT code's match a calculation with all the electrons."}, "notes": ["A Bader charge is not an oxidation state: in a salt it's usually smaller, and in an alloy it also counts how the atoms share the space.", "Our own script averages the atoms' charges, and gives any maximum of the density on a bond between two like atoms of a non-metal or metalloid to those atoms.", "Electrons between the atoms, as in an electride, count as an atom's unless the density has a maximum there.", "The values leave out spin–orbit coupling."], "structure": {"cell": {"a": 6.899}, "sites": [["Y", "8c", 0.25, 0.25, 0.25], ["Rh", "4a", 0, 0, 0], ["Pt", "4b", 0.5, 0.5, 0.5]], "relaxed_in": "r²SCAN", "starting_structure": "a calculated one from the Alexandria database"}, "values": {"mean_charges_e": {"Y": 1.69, "Rh": -1.51, "Pt": -1.87}, "mean_basin_volumes_Å3": {"Y": 14.4, "Rh": 25.3, "Pt": 27.9}}, "ground_state": {"method": "r²SCAN", "program": "our DFT code", "energy_above_hull_meV_per_atom": 43, "magnetic_order": "none"}, "notes_on_the_results": {"notes": ["The remaining notes are on the crystal's structure and ground state.", "Another structure of this formula, one from Alexandria in space group Amm2, lies 17 meV per atom below the crystal."]}, "run_times": {"this_property": ["Our DFT code, r²SCAN single point with Bader charges (4 atoms, 14×14×14 k-mesh): 12 s on 4 vCPUs (Intel Xeon)."]}}